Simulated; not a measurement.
{"formula": "CeNiSb3", "space_group": "Pbcm", "property": "a calculation that gave no result", "of": {"calculation": "relaxation and ground state"}, "method": {"name": "r²SCAN", "program": "dft"}, "structure": {"cell": {"a": 12.917, "b": 6.121, "c": 12.093}, "sites": [["Ce", "4c", 0.1992, 0.25, 0], ["Ce", "4d", 0.1952, 0.7379, 0.25], ["Ni", "8e", 0.3957, 0.5302, 0.6365], ["Sb", "4c", 0.4748, 0.25, 0], ["Sb", "4c", 0.7186, 0.25, 0], ["Sb", "4d", 0.2859, 0.2487, 0.25], ["Sb", "4d", 0.4461, 0.6163, 0.25], ["Sb", "8e", 0.0015, 0.508, 0.624]], "relaxed_in": null, "starting_structure": "a measured one from the Crystallography Open Database"}, "notes_on_the_results": {"notes": ["It was stopped before it finished."]}, "run_times": {"relaxation_and_ground_state": ["The learned potential PET-OMat, first guess at the structure, which DFT may not use (40 atoms): 10 s on 4 vCPUs (AMD EPYC).", "r²SCAN single point, 16 runs (spin-polarised): from 9.4 min (40 atoms, 12 k-points) to 57 min (80 atoms, 36 k-points, light settings) on 16 vCPUs (Intel Xeon), summing to 7.9 h.", "r²SCAN single point, 9 runs (spin-polarised, light settings): from 14 min (40 atoms, 60 k-points) to 3.3 h (80 atoms, 36 k-points) on 32 vCPUs (Intel Xeon), summing to 9.2 h.", "r²SCAN relaxation, with its SCF unconverged, 3 runs (40 atoms, spin-polarised): from 11 min (24 k-points) to 31 min (90 k-points) on 16 vCPUs (Intel Xeon), summing to 69 min.", "r²SCAN relaxation, 3 runs (40 atoms, spin-polarised): from 71 min (24 k-points, 5 steps) to 2.5 h (54 k-points, 5 steps) on 32 vCPUs (Intel Xeon), summing to 6.0 h.", "r²SCAN single point, 10 runs (40 atoms, 60 k-points, light settings): from 37 s to 15 min (spin-polarised) on 16 vCPUs (Intel Xeon), summing to 1.8 h.", "r²SCAN single point, with its SCF unconverged, 21 runs (spin-polarised, light settings): from 22 min to 64 min (both of those: 40 atoms, 60 k-points) on 16 vCPUs (Intel Xeon), summing to 16 h.", "Together these used 909 vCPU-hours."]}}